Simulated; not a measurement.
{"formula": "La4MgSi3O13", "space_group": "P6_3", "property": "electric field gradients and quadrupole couplings", "method": {"name": "r²SCAN", "program": "dft", "known_error": "In our tests on 74 crystals, 83 quadrupole couplings of various elements lay typically 10% from the measured ones, and within 25% four times in five, though small ones can be far off."}, "notes": ["The gradients are for atoms at rest. Vzz is the tensor's principal value of largest size. A coupling is the size of eQVzz/h, for the isotope's tabulated quadrupole moment Q (Stone, IAEA, INDC(NDS)-0833, 2021). A site's number counts its element's sites in the structure's order.", "The remaining notes are on the crystal's structure and ground state.", "The gap in r²SCAN is typically 20 to 30% too narrow, by our tests."], "caution": "Some of these results are doubtful; see the notes after them.", "values": {"sites": {"La1": {"Vzz_1e21_V_per_m2": -7.5, "asymmetry": 0.0, "Vzz_axis": "along c", "isotope": "139La", "quadrupole_coupling_size_MHz": 37.3, "highest_NQR_line_MHz": 8.0}, "La2": {"Vzz_1e21_V_per_m2": -17.0, "asymmetry": 0.14, "Vzz_axis": "at 41° to its shortest bond (to O)", "isotope": "139La", "quadrupole_coupling_size_MHz": 84.6, "highest_NQR_line_MHz": 18.1}, "Mg": {"Vzz_1e21_V_per_m2": -1.05, "asymmetry": 0.0, "isotope": "25Mg", "quadrupole_coupling_size_MHz": 5.04, "highest_NQR_line_MHz": 1.51}, "Si": {"Vzz_1e21_V_per_m2": -1.51, "asymmetry": 0.98}, "O1": {"Vzz_1e21_V_per_m2": 0.83, "asymmetry": 0.0, "isotope": "17O", "quadrupole_coupling_size_MHz": 0.514, "highest_NQR_line_MHz": 0.154}, "O2": {"Vzz_1e21_V_per_m2": 3.62, "asymmetry": 0.55, "isotope": "17O", "quadrupole_coupling_size_MHz": 2.24, "highest_NQR_line_MHz": 0.639}, "O3": {"Vzz_1e21_V_per_m2": 2.88, "asymmetry": 0.56, "isotope": "17O", "quadrupole_coupling_size_MHz": 1.78, "highest_NQR_line_MHz": 0.506}, "O4": {"Vzz_1e21_V_per_m2": 3.49, "asymmetry": 0.68, "isotope": "17O", "quadrupole_coupling_size_MHz": 2.16, "highest_NQR_line_MHz": 0.604}, "O5": {"Vzz_1e21_V_per_m2": 3.93, "asymmetry": 0.28, "isotope": "17O", "quadrupole_coupling_size_MHz": 2.43, "highest_NQR_line_MHz": 0.718}}}, "structure": {"cell": {"a": 9.561, "c": 6.989}, "sites": [["La", "2b", "1/3", "2/3", 0], ["La", "6c", 0.015, 0.244, 0.2535], ["Mg", "2b", "1/3", "2/3", 0.4952], ["Si", "6c", 0.0284, 0.4059, 0.7567], ["O", "2a", 0, 0, 0.3274], ["O", "6c", 0.0488, 0.2926, 0.5963], ["O", "6c", 0.1117, 0.38, 0.948], ["O", "6c", 0.1349, 0.5971, 0.707], ["O", "6c", 0.1631, 0.6615, 0.2866]], "relaxed_in": "r²SCAN", "starting_structure": "a guess, made by putting other elements into another crystal's structure, and relaxing or resizing it with learned potentials"}, "ground_state": {"method": "r²SCAN", "program": "dft", "energy_above_hull_meV_per_atom": 0, "magnetic_order": "none"}, "notes_on_the_results": {"notes": ["Where the asymmetry is near 1, Vzz's sign and axis say little."]}, "run_times": {"this_property": ["r²SCAN single point with electric field gradients (42 atoms, 96 k-points): 22 s on 16 vCPUs (AMD EPYC)."]}}